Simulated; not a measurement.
{"material": "amorphous SiO₂/largely crystalline HfO₂ with an oxide layer of 75% Ca and 25% Sr", "family": "dipole layers between amorphous silica and largely crystalline hafnia", "design": {"dopant": "Sr", "codopant": "Ca", "share": 75}, "added_cations_1e14_per_cm2": {"Ca": 5.44, "Sr": 1.81}, "method": "Learned potentials made this structure. NEP89 quenched the two films, and PET-MAD relaxed them, and then, with every mass set to 25 u, melted the middle of the stack at 5000 K, held it at 3200 K for 4.5 ps, cooled it to 1400 K in 9 ps and then to 100 K, and relaxed it. r²SCAN at 500 eV (PAW, Γ point, dipole correction) then relaxed it for up to 12 steps, towards 0.12 eV/Å. Atoms tagged 0 stayed where the potentials put them, and those tagged 2 moved as one body. The undoped stacks' and crystalline oxides' values were calculated beforehand in the DFT code, with the same PAW files. A threshold shift is the vacuum step of a blank, which is the same stack with a layer of HfO₂, less this stack's.", "check_against_measurements": "This method missed its check: for six elements, differences between mean shifts were 0.32 V off, where 0.25 was allowed and predicting no change gives 0.44. That supports a large change's direction, and not its size. The other quantities are unchecked. No measured shift was compared for Ca. Measured with Sr alone, in other stacks: the most negative of five caps of unknown dose (Kirsch et al., Applied Physics Letters, 2008), whose shifts were 0.25 to 0.6 V in size (Sivasubramani et al., VLSI Symposium 2007).", "limits": "There is no silicon channel, gate metal or fixed charge, and the layer was put at the interface by hand. The potentials have no explicit long-range electrostatics. PET-MAD's energies favour large dipoles more than r²SCAN's do, so it probably exaggerates differences between layers. The slab's free faces can set its gap. The melt's height is fixed by an assumed volume for each oxide, which the added thickness mostly repeats.", "note": "This is one small glass. Its step scatters from glass to glass by 0.6 to 1.2 V, depending on the layer, so only the mean of many is a prediction. A state's shares are as the DFT code divides it among the atoms, and another division would give other shares.", "zero_of_the_shifts": "The blank only adds HfO₂ to HfO₂, which should shift nothing, yet its vacuum step lies 0.26 ± 0.05 V from that of the stack with no layer, for an unknown cause. So the zero of these shifts is unsure by about that much, and those from the blank were mostly more negative than the measured ones.", "threshold_shift_of_all_cells_V": {"mean": -0.994, "standard_error": 0.088, "cells": 128, "mean_from_the_stack_with_no_layer": -0.729}, "r2SCAN": {"vacuum_step_hafnia_less_silica_eV": -0.427, "slab_gap_eV": 4.221, "highest_filled_state_shares": {"O": 0.94, "Si": 0.0, "Hf": 0.04, "Sr": 0.0, "Ca": 0.01}, "lowest_empty_state_shares": {"O": 0.59, "Si": 0.12, "Hf": 0.03, "Sr": 0.11, "Ca": 0.16}, "threshold_shift_V": -1.001, "largest_force_left_eV_per_angstrom": 0.101, "dopants": {"Ca": {"effective_coordination_number": 4.64, "oxygen_bond_angstrom": 2.314, "share_of_its_oxygens_on_Si": 0.44, "share_of_its_oxygens_on_Hf": 0.56}, "Sr": {"effective_coordination_number": 3.92, "oxygen_bond_angstrom": 2.487, "share_of_its_oxygens_on_Si": 0.44, "share_of_its_oxygens_on_Hf": 0.67}}, "Si_O_Si_bridges": 44, "oxygens_on_one_Si": 8, "O_O_bonds": 0}, "structure_from_the_learned_potentials": {"cell_angstrom": [10.5, 10.5, 29.0], "elements": "O Si Si Si O O O Si O O O Si Si O Si O Si Si Si O Si O O Si O O O Si Si O O O O O Si O O Si O O Si O O O O Si O O Si O O O O Si O Si O O O Si Si O O Si O O O O O O O O O O O O O O O Hf O O O Hf O O O Hf O O Hf O Hf O O O O Hf O O O Hf O O Hf O O Hf Hf Hf O O O Hf O Hf O O O O O Hf Hf Hf Hf O O O Hf Hf O O Hf O O O Hf Hf Hf O Hf O O O Sr Ca Ca Ca O O O O Sr O Ca Ca Ca O O O", "tags": "0011110000011011100100011010011000111010011111001101010011111000110111101221211111121212122121112112222112212112212122121212211112221222112122211111111111111111", "positions_angstrom": [[3.377, 3.662, 6.155], [4.443, 4.417, 7.139], [7.265, 6.698, 9.255], [5.694, 2.18, 11.761], [8.589, 6.964, 12.559], [1.225, 6.707, 12.25], [4.053, 10.207, 8.604], [3.452, 9.07, 7.601], [10.32, 10.194, 5.969], [0.429, 7.787, 7.252], [9.6, 4.135, 7.466], [3.724, 8.799, 12.324], [5.021, 10.174, 9.942], [0.727, 4.237, 5.511], [1.97, 4.18, 14.962], [5.011, 1.047, 10.799], [0.93, 8.156, 11.552], [1.226, 7.245, 8.6], [0.24, 4.218, 8.585], [2.612, 4.909, 13.51], [5.361, 7.169, 7.083], [0.87, 9.965, 8.424], [9.397, 2.346, 5.478], [8.686, 8.551, 12.785], [0.848, 1.223, 10.212], [4.699, 8.564, 6.697], [7.346, 2.239, 11.547], [9.644, 3.925, 5.88], [10.428, 0.563, 9.099], [2.201, 9.118, 11.787], [9.113, 10.448, 9.776], [4.219, 6.012, 7.016], [7.773, 5.666, 8.111], [6.551, 6.678, 6.091], [0.742, 2.678, 10.876], [6.481, 5.662, 13.322], [10.31, 3.698, 10.021], [0.819, 9.331, 6.923], [5.391, 2.053, 13.343], [2.749, 7.837, 8.438], [1.814, 3.294, 6.358], [8.26, 7.96, 9.531], [4.936, 3.532, 11.177], [4.07, 9.628, 13.626], [3.232, 3.238, 15.25], [2.702, 6.016, 12.34], [6.019, 4.172, 6.746], [0.948, 5.666, 8.696], [7.912, 9.443, 10.099], [6.55, 9.976, 9.443], [9.992, 1.498, 7.845], [10.261, 8.91, 12.423], [1.41, 1.772, 5.947], [3.655, 4.006, 10.286], [2.364, 9.515, 6.473], [7.235, 5.285, 6.601], [3.726, 7.205, 12.798], [2.298, 3.174, 10.816], [0.629, 7.859, 10.004], [8.598, 2.845, 12.461], [7.589, 5.722, 12.187], [4.112, 3.984, 8.664], [5.928, 7.349, 8.611], [10.37, 1.303, 6.264], [7.037, 5.94, 10.661], [8.414, 2.322, 13.957], [1.483, 3.366, 7.956], [7.757, 9.376, 11.731], [4.646, 8.99, 10.994], [8.574, 4.437, 12.236], [3.253, 5.484, 10.892], [8.346, 4.826, 5.485], [0.226, 1.479, 17.826], [3.516, 5.403, 21.705], [0.015, 0.152, 21.702], [6.878, 1.64, 17.801], [7.015, 7.93, 21.514], [3.553, 4.349, 17.841], [0.647, 3.277, 14.796], [3.557, 8.168, 19.409], [5.254, 6.778, 19.799], [1.822, 1.5, 19.855], [3.49, 6.895, 17.801], [0.016, 3.929, 23.09], [1.744, 9.299, 19.452], [8.764, 2.635, 23.462], [8.758, 1.745, 19.719], [1.765, 1.265, 21.984], [5.202, 4.013, 19.6], [5.264, 7.887, 23.47], [3.516, 3.927, 23.087], [3.605, 9.457, 17.805], [5.267, 1.264, 21.984], [0.115, 6.758, 17.913], [1.835, 6.767, 19.848], [6.998, 6.98, 17.784], [3.514, 2.676, 21.501], [8.8, 0.303, 17.973], [5.232, 1.502, 19.82], [1.769, 5.075, 23.521], [3.515, 0.149, 21.699], [8.765, 6.521, 22.002], [1.765, 2.635, 23.455], [7.122, 9.623, 17.813], [1.932, 5.568, 18.092], [8.766, 10.332, 23.518], [0.016, 5.405, 21.709], [7.049, 8.258, 19.38], [0.014, 9.184, 23.097], [1.822, 0.138, 17.845], [1.711, 4.038, 19.445], [5.265, 2.634, 23.456], [0.008, 2.68, 21.503], [8.709, 5.732, 18.012], [5.266, 5.074, 23.52], [0.023, 8.214, 19.374], [0.006, 7.932, 21.515], [8.763, 7.888, 23.476], [10.397, 9.406, 17.615], [7.014, 2.678, 21.502], [5.311, 9.32, 19.594], [8.765, 1.268, 21.987], [6.828, 2.816, 19.383], [5.268, 6.516, 21.998], [7.017, 3.927, 23.09], [8.828, 9.34, 19.646], [3.494, 1.49, 17.807], [9.848, 4.072, 18.146], [5.308, 0.225, 18.018], [3.516, 9.183, 23.093], [7.017, 5.403, 21.706], [1.767, 10.33, 23.515], [0.162, 2.711, 19.39], [5.264, 10.33, 23.516], [1.763, 7.888, 23.468], [8.767, 5.076, 23.522], [5.275, 5.515, 18.049], [3.491, 2.875, 19.31], [7.016, 9.182, 23.096], [8.85, 5.798, 16.0], [1.766, 6.518, 21.998], [7.016, 0.15, 21.702], [3.513, 7.928, 21.513], [8.754, 6.749, 19.829], [0.014, 7.552, 15.68], [3.806, 8.677, 15.761], [7.1, 0.509, 14.775], [3.753, 1.131, 14.853], [8.381, 8.932, 14.311], [5.268, 10.461, 15.983], [5.368, 5.647, 16.039], [1.955, 10.259, 15.809], [0.121, 0.881, 14.45], [1.643, 5.453, 15.971], [9.212, 3.368, 15.929], [7.038, 6.833, 15.286], [4.942, 4.335, 14.269], [8.868, 0.871, 16.08], [10.22, 2.404, 12.143], [7.168, 4.406, 18.147]]}, "structure_after_r2SCAN": {"cell_angstrom": [10.5, 10.5, 29.0], "elements": "O Si Si Si O O O Si O O O Si Si O Si O Si Si Si O Si O O Si O O O Si Si O O O O O Si O O Si O O Si O O O O Si O O Si O O O O Si O Si O O O Si Si O O Si O O O O O O O O O O O O O O O Hf O O O Hf O O O Hf O O Hf O Hf O O O O Hf O O O Hf O O Hf O O Hf Hf Hf O O O Hf O Hf O O O O O Hf Hf Hf Hf O O O Hf Hf O O Hf O O O Hf Hf Hf O Hf O O O Sr Ca Ca Ca O O O O Sr O Ca Ca Ca O O O", "tags": "0011110000011011100100011010011000111010011111001101010011111000110111101221211111121212122121112112222112212112212122121212211112221222112122211111111111111111", "positions_angstrom": [[3.377, 3.662, 6.155], [4.443, 4.417, 7.139], [7.283, 6.723, 9.224], [5.801, 2.192, 11.672], [8.826, 6.954, 12.297], [1.349, 6.766, 12.264], [4.053, 10.207, 8.604], [3.452, 9.07, 7.601], [10.32, 10.194, 5.969], [0.429, 7.787, 7.252], [9.6, 4.135, 7.466], [3.846, 8.82, 12.211], [5.087, 10.205, 9.875], [0.727, 4.237, 5.511], [2.175, 4.139, 14.746], [5.078, 1.081, 10.715], [1.02, 8.186, 11.519], [1.226, 7.245, 8.6], [0.24, 4.218, 8.585], [2.8, 4.882, 13.325], [5.361, 7.169, 7.083], [0.87, 9.965, 8.424], [9.397, 2.346, 5.478], [8.802, 8.516, 12.672], [0.905, 1.228, 10.16], [4.699, 8.564, 6.697], [7.443, 2.256, 11.414], [9.644, 3.925, 5.88], [10.428, 0.563, 9.099], [2.316, 9.128, 11.672], [9.137, 10.461, 9.79], [4.219, 6.012, 7.016], [7.773, 5.666, 8.111], [6.551, 6.678, 6.091], [0.799, 2.67, 10.848], [6.684, 5.729, 13.232], [10.341, 3.677, 10.011], [0.819, 9.331, 6.923], [5.569, 2.045, 13.248], [2.749, 7.837, 8.438], [1.814, 3.294, 6.358], [8.287, 7.986, 9.437], [4.994, 3.555, 11.153], [4.217, 9.684, 13.464], [3.419, 3.185, 15.022], [2.826, 6.056, 12.244], [6.019, 4.172, 6.746], [0.948, 5.666, 8.696], [7.934, 9.448, 10.048], [6.608, 10.019, 9.354], [9.992, 1.498, 7.845], [10.372, 8.98, 12.381], [1.41, 1.772, 5.947], [3.698, 4.015, 10.275], [2.364, 9.515, 6.473], [7.235, 5.285, 6.601], [3.854, 7.235, 12.701], [2.349, 3.18, 10.816], [0.636, 7.849, 10.002], [8.671, 2.856, 12.372], [7.752, 5.736, 12.074], [4.112, 3.984, 8.664], [5.928, 7.349, 8.611], [10.37, 1.303, 6.264], [7.077, 5.953, 10.608], [8.442, 2.411, 13.876], [1.483, 3.366, 7.956], [7.811, 9.346, 11.676], [4.768, 8.983, 10.887], [8.705, 4.435, 12.079], [3.299, 5.525, 10.776], [8.346, 4.826, 5.485], [0.628, 1.453, 17.513], [3.945, 5.335, 21.402], [0.444, 0.084, 21.399], [7.274, 1.597, 17.436], [7.444, 7.863, 21.212], [3.959, 4.298, 17.582], [0.822, 3.296, 14.577], [3.959, 8.098, 19.128], [5.658, 6.71, 19.519], [2.248, 1.423, 19.526], [3.876, 6.844, 17.511], [0.445, 3.861, 22.788], [2.15, 9.236, 19.22], [9.193, 2.568, 23.16], [9.173, 1.674, 19.402], [2.195, 1.198, 21.682], [5.64, 3.924, 19.304], [5.694, 7.82, 23.168], [3.945, 3.86, 22.785], [3.982, 9.417, 17.567], [5.696, 1.197, 21.682], [0.519, 6.723, 17.627], [2.246, 6.7, 19.559], [7.402, 6.912, 17.535], [3.943, 2.609, 21.199], [9.236, 0.222, 17.698], [5.666, 1.425, 19.51], [2.198, 5.008, 23.219], [3.945, 0.082, 21.396], [9.195, 6.453, 21.699], [2.194, 2.567, 23.153], [7.547, 9.566, 17.537], [2.327, 5.506, 17.832], [9.195, 10.264, 23.216], [0.446, 5.337, 21.407], [7.472, 8.205, 19.109], [0.444, 9.117, 22.795], [2.213, 0.086, 17.634], [2.135, 3.962, 19.167], [5.695, 2.566, 23.154], [0.437, 2.613, 21.201], [9.133, 5.696, 17.738], [5.695, 5.007, 23.218], [0.436, 8.152, 19.107], [0.436, 7.864, 21.213], [9.192, 7.821, 23.174], [10.83, 9.364, 17.371], [7.443, 2.611, 21.2], [5.727, 9.242, 19.31], [9.194, 1.201, 21.685], [7.26, 2.724, 19.066], [5.697, 6.449, 21.696], [7.446, 3.86, 22.787], [9.245, 9.294, 19.371], [3.929, 1.444, 17.47], [10.279, 4.048, 17.893], [5.717, 0.134, 17.751], [3.945, 9.116, 22.791], [7.447, 5.336, 21.404], [2.196, 10.263, 23.213], [0.581, 2.662, 19.092], [5.694, 10.263, 23.214], [2.192, 7.821, 23.166], [9.197, 5.009, 23.22], [5.693, 5.436, 17.82], [3.916, 2.806, 19.003], [7.445, 9.115, 22.794], [9.218, 5.776, 15.736], [2.195, 6.45, 21.696], [7.446, 0.083, 21.399], [3.942, 7.861, 21.211], [9.18, 6.702, 19.546], [0.377, 7.48, 15.381], [4.11, 8.595, 15.53], [7.417, 0.443, 14.64], [4.074, 1.1, 14.815], [8.455, 8.781, 14.2], [5.628, 10.299, 15.746], [5.725, 5.564, 15.84], [2.304, 10.214, 15.598], [0.544, 0.876, 14.269], [1.953, 5.424, 15.748], [9.404, 3.291, 15.764], [7.354, 6.841, 15.157], [5.177, 4.303, 14.121], [9.288, 0.728, 15.783], [10.275, 2.357, 12.092], [7.62, 4.327, 17.857]]}, "run_times": ["melt and quench of 2 cells with the learned potential PET-MAD, 64 runs (160 atoms): 1,913 to 5,039 s each on 4 vCPUs (AMD EPYC, Intel Xeon).", "r²SCAN relaxation, 128 runs (160 atoms): 140 to 830 s each on 16 vCPUs (AMD EPYC, Intel Xeon).", "HSE06 single point, 4 runs (160 atoms): 437 to 638 s each on 16 vCPUs (AMD EPYC)."]}